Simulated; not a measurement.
{"formula": "BaMgAgZn2", "space_group": "Imm2", "property": "orbital make-up of the electronic states", "method": {"name": "r²SCAN, with Löwdin's projections of the states", "program": "our DFT code", "known_error": "In our tests on 61 crystals, our DFT code and VASP agreed within 0.05 eV on a centre and 1 point on a share nine times in ten, but another choice of orbitals often changes a share by 10 to 60% of itself, and typically moves a centre by 0.1 eV, or by 0.3 for an early metal's d and 0.7 for a metal's p."}, "notes": ["Our DFT code projects the states on free atoms' orbitals, made orthogonal by Löwdin's method, and our own script averages over energy, so counts and shares are approximate.", "A shell's centre is the mean energy of the middle 80% of its filled states, over all its element's atoms, and its marks are the means around their 10% and 90% points. Its count includes its share of the bonds, so a formally empty shell has one too.", "In our tests against measurement (in arXiv:1505.05245 and arXiv:2007.11150), r²SCAN put the d states of Zn and Cd 1.6 to 3.2 eV too high.", "Energies are from the Fermi level, and states are counted down to −12 eV, or −17 for Ba 5p and Zn 3d. A shell may have gaps between its marks, so its centre is a mean and needn't be a level. Weight in a distant band can pull a mark far out, and the centre too.", "Densities of states are of both spins, and are converged to about 5%, except beside narrow peaks and in dips. Those at the Fermi level are averaged over about 0.1 eV, so beside a steep edge they take in its tail.", "The empty d shell of Ba is projected on for the shares, and not for the counts.", "The d shell of Ba is wide enough to take in part of the neighbours' states, so its weight at the Fermi level can be too high.", "These states are calculated without spin–orbit coupling, which would split Ba 5p."], "caution": "Some of these results are doubtful; see the notes after them.", "values": {"filled_shells": {"Ba 5p": {"electrons_per_atom": 6.0, "centre_eV": -13.84, "lower_mark_eV": -14.0, "upper_mark_eV": -13.7}, "Ag 4d": {"electrons_per_atom": 9.9, "centre_eV": -5.19, "lower_mark_eV": -5.5, "upper_mark_eV": -4.8}, "Zn 3d": {"electrons_per_atom": 10.0, "centre_eV": -7.36, "lower_mark_eV": -7.6, "upper_mark_eV": -7.1}}, "states_at_the_fermi_level_per_eV_per_atom": 0.58, "mean_states_per_eV_per_atom_in_ranges_from_the_fermi_level": {"−1.5 to 0 eV": 0.41, "−0.3 to 0 eV": 0.5, "0 to 0.3 eV": 0.7, "0 to 1.5 eV": 0.53}, "shares_at_the_fermi_level_percent": {"Ba 5d": 35, "Ag 4d": 1, "the rest": 63}, "states_at_the_fermi_level_per_eV_per_atom_of_its_element": {"Ba 5d": 1.02, "Ag 4d": 0.031, "Zn 3d": 0.005}}, "structure": {"cell": {"a": 4.414, "b": 4.481, "c": 12.234}, "sites": [["Ba", "2a", 0, 0, 0], ["Mg", "2b", 0, 0.5, 0.2521], ["Ag", "2a", 0, 0, 0.6162], ["Zn", "2a", 0, 0, 0.3821], ["Zn", "2b", 0, 0.5, 0.7561]], "relaxed_in": "r²SCAN", "starting_structure": "a calculated one from the Alexandria database"}, "ground_state": {"method": "r²SCAN", "program": "our DFT code", "energy_above_hull_meV_per_atom": 67, "magnetic_order": "none"}, "notes_on_the_results": {"notes": ["Within 1.5 eV of the Fermi level the density of states, per eV and atom and averaged over about 0.1 eV, is highest (0.74) at +0.25 eV. It stays above half of that from −1.23 to +1.23 eV. Within 1.5 eV of the Fermi level it is lowest (0.19) at the lower end of that range.", "The rest of the states lies in shells that aren't named, such as most elements' outer s, or in no orbital, as between the atoms. At the Fermi level it is so large that the named shells are a poor description. Most metals' empty p shells aren't projected on, so their neighbours' counts and shares take in part of that weight."]}, "run_times": {"this_property": ["Our DFT code, r²SCAN single point with density of states, 2 runs (5 atoms, 9×9×9 k-mesh, 16×16×16 k-mesh for the density of states): 25 to 33 s each on 16 vCPUs (AMD EPYC).", "Of these, the runs added for the analysis of the shells (methods run: r²SCAN) used 6.7 vCPU-minutes.", "Of these, the runs added for the analysis of the Fermi level (methods run: r²SCAN) used 8.8 vCPU-minutes.", "A calculation may also rest on runs that weren't added for it."]}}